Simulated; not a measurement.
{"formula": "Y2CuS4", "space_group": "P2_1/m", "property": "electric field gradients and quadrupole couplings", "method": {"name": "r²SCAN", "program": "dft", "known_error": "In our tests on 74 crystals, 83 quadrupole couplings of various elements lay typically 10% from the measured ones, and within 25% four times in five, though small ones can be far off."}, "notes": ["The gradients are for atoms at rest. Vzz is the tensor's principal value of largest size. A coupling is the size of eQVzz/h, for the isotope's tabulated quadrupole moment Q (Stone, IAEA, INDC(NDS)-0833, 2021). A site's number counts its element's sites in the structure's order."], "caution": "Some of these results are doubtful; see the notes after them.", "structure": {"cell": {"a": 6.629, "b": 5.605, "c": 7.728, "beta": 106.95}, "sites": [["Y", "2e", 0.2325, 0.25, 0.4347], ["Y", "2e", 0.2382, 0.25, 0.9328], ["Cu", "2e", 0.7509, 0.25, 0.8133], ["S", "2e", 0.9329, 0.25, 0.6084], ["S", "2e", 0.9333, 0.25, 0.1086], ["S", "4f", 0.4852, 0.5123, 0.7444]], "relaxed_in": "r²SCAN", "starting_structure": "a calculated one from the Alexandria database"}, "values": {"sites": {"Y1": {"Vzz_1e21_V_per_m2": 2.91, "asymmetry": 0.86}, "Y2": {"Vzz_1e21_V_per_m2": 4.44, "asymmetry": 0.49}, "Cu": {"Vzz_1e21_V_per_m2": 4.18, "asymmetry": 0.73, "Vzz_axis": "along b", "isotope": "63Cu", "quadrupole_coupling_size_MHz": 22.3, "highest_NQR_line_MHz": 12.1}, "S1": {"Vzz_1e21_V_per_m2": 3.35, "asymmetry": 0.68, "isotope": "33S", "quadrupole_coupling_size_MHz": 5.62, "highest_NQR_line_MHz": 3.01}, "S2": {"Vzz_1e21_V_per_m2": 3.53, "asymmetry": 0.35, "isotope": "33S", "quadrupole_coupling_size_MHz": 5.92, "highest_NQR_line_MHz": 3.02}, "S3": {"Vzz_1e21_V_per_m2": 9.46, "asymmetry": 0.27, "isotope": "33S", "quadrupole_coupling_size_MHz": 15.9, "highest_NQR_line_MHz": 8.03}}}, "ground_state": {"method": "r²SCAN", "program": "dft", "energy_above_hull_meV_per_atom": 92, "magnetic_order": "none"}, "notes_on_the_results": {"notes": ["By Löwdin's projections, Cu's d orbitals hold 9.70 electrons, and dxy + dx²−y² − (dxz + dyz)/2 − dz² is +0.01, with z along the axis of Vzz. These counts move charge from anions to cations, so they compare only between sites with like neighbours, and to about 0.03 electron. A positive imbalance makes Vzz more positive, but uneven p orbitals, which aren't counted, often outweigh it.", "At Y1, Y2, S1, S2 and S3, a coarser mesh of k-points may change the gradient by up to a quarter, or by 0.04 × 10²¹ V/m² where it is small.", "Where the asymmetry is near 1, Vzz's sign and axis say little.", "The remaining notes are on the crystal's structure and ground state.", "Another structure of this formula, one built by analogy with a form of La₂CuS₄, in space group P2_1/c, lies 32 meV per atom below the crystal."]}, "run_times": {"this_property": ["r²SCAN single point with electric field gradients, 2 runs (14 atoms): 9 s (336 k-points) and 23 s (672 k-points) on 16 vCPUs (AMD EPYC).", "r²SCAN single point (14 atoms, 336 k-points): 14 s on 16 vCPUs (AMD EPYC).", "Together these used 12 vCPU-minutes."]}}